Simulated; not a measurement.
{"formula": "Cu3SbS4", "space_group": "P-43m", "property": "Mössbauer parameters", "of": {"nucleus": "121Sb"}, "method": {"name": "r²SCAN", "program": "dft", "known_error": "In our tests its isomer shifts missed 16 measured ones by 0.5 mm/s on average, and its quadrupole couplings missed 83 measured ones of various elements, three of them Sb's, by 10% in the median."}, "notes": ["The parameters are for atoms at rest. Velocities are for the γ ray of 37.13 keV.", "The isomer shift is against InSb, from the density at the nucleus by a straight line that is fitted to the measured shifts of 16 sites. In our tests that line put InSb itself at +0.47 mm/s, and not at zero. How well it ranks similar crystals hasn't been tested.", "The values leave out spin–orbit coupling.", "The remaining notes are on the crystal's structure and ground state.", "r²SCAN puts Cu's and Ag's filled d levels too high, so such a compound's gap is typically 0.6 to 1.1 eV too narrow, and can close."], "values": {"sites": {"Sb": {"isomer_shift_mm_per_s": -1.69, "quadrupole_coupling_mm_per_s": 0}}}, "structure": {"cell": {"a": 5.371}, "sites": [["Cu", "3c", 0, 0.5, 0.5], ["Sb", "1a", 0, 0, 0], ["S", "4e", 0.2636, 0.2636, 0.2636]], "relaxed_in": "r²SCAN", "starting_structure": "a calculated one from the Alexandria database"}, "ground_state": {"method": "r²SCAN", "program": "dft", "energy_above_hull_meV_per_atom": 18, "magnetic_order": "none"}, "notes_on_the_results": {"notes": ["By Löwdin's projections, Sb's valence shell holds 1.58 s and 2.45 p electrons. These counts move charge from anions to cations, so they compare only between sites with like neighbours, and to about 0.03 electron. In a few test crystals an s electron was worth about −19 mm/s of shift, and a p electron +1."]}, "run_times": {"this_property": ["r²SCAN single point with electric field gradients, 2 runs (8 atoms): 21 s (1,372 k-points) and 37 s (2,916 k-points) on 4 vCPUs (AMD EPYC).", "r²SCAN single point (8 atoms, 9×9×9 k-mesh): 18 s on 4 vCPUs (AMD EPYC).", "Together these used 5.1 vCPU-minutes."]}}